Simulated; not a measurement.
{"formula": "Ti3Rh4Si", "space_group": "Pmma", "property": "Bader charges", "method": {"name": "r²SCAN, with Bader's analysis of the density", "program": "our DFT code", "known_error": "In our tests on over 100 crystals, our DFT code's and VASP's mean charges of an element differed by 0.01 e in the median, and by about 0.3 e at most, in perchlorates, where our DFT code's match a calculation with all the electrons."}, "notes": ["Sites are numbered by element in the order of the structure's list, and are given only where an element's atoms differ by 0.05 e or more.", "A Bader charge is not an oxidation state: in a salt it's usually smaller, and in an alloy it also counts how the atoms share the space.", "Our own script averages the atoms' charges, and gives any maximum of the density on a bond between two like atoms of a non-metal or metalloid to those atoms.", "Electrons between the atoms, as in an electride, count as an atom's unless the density has a maximum there."], "caution": "The crystal's structure or ground state is in some doubt; see the notes after the results.", "values": {"mean_charges_e": {"Ti": 1.45, "Rh": -1.13, "Si": 0.15}, "charges_of_unlike_sites_e": {"Ti1": 1.5, "Ti2": 1.43, "Ti3": 1.43}, "mean_basin_volumes_Å3": {"Ti": 9.3, "Rh": 18.1, "Si": 13.3}}, "structure": {"cell": {"a": 8.799, "b": 5.702, "c": 4.527}, "sites": [["Ti", "2a", 0, 0, 0], ["Ti", "2e", 0.25, 0, 0.4445], ["Ti", "2f", 0.25, 0.5, 0.4155], ["Rh", "4h", 0, 0.2514, 0.5], ["Rh", "4k", 0.25, 0.2562, 0.9177], ["Si", "2b", 0, 0.5, 0]], "relaxed_in": "r²SCAN", "starting_structure": "a calculated one from the Alexandria database"}, "ground_state": {"method": "r²SCAN", "program": "our DFT code", "energy_above_hull_meV_per_atom": 90, "magnetic_order": "antiferromagnetic", "kind_of_order_is_decided_in_this_method": false}, "notes_on_the_results": {"notes": ["The remaining notes are on the crystal's structure and ground state.", "The magnetic order is undecided, since the lowest states are too close to rank with confidence. Only some starts reach its moments, and DFT often gives such a metal moments that the real one lacks, so this one's may not be real."]}, "run_times": {"this_property": ["Our DFT code, r²SCAN single point with Bader charges (32 atoms, 192 k-points, spin-polarised): 3.0 min on 16 vCPUs (Intel Xeon)."]}}